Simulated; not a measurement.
{"formula": "Sc3NiIr2", "space_group": "Cmmm", "property": "Bader charges", "method": {"name": "r²SCAN, with Bader's analysis of the density", "program": "our DFT code", "known_error": "In our tests on over 100 crystals, our DFT code's and VASP's mean charges of an element differed by 0.01 e in the median, and by about 0.3 e at most, in perchlorates, where our DFT code's match a calculation with all the electrons."}, "notes": ["A Bader charge is not an oxidation state: in a salt it's usually smaller, and in an alloy it also counts how the atoms share the space.", "Our own script averages the atoms' charges, and gives any maximum of the density on a bond between two like atoms of a non-metal or metalloid to those atoms.", "Electrons between the atoms, as in an electride, count as an atom's unless the density has a maximum there.", "The values leave out spin–orbit coupling."], "caution": "The crystal's structure or ground state is in some doubt; see the notes after the results.", "values": {"mean_charges_e": {"Sc": 1.59, "Ni": -1.11, "Ir": -1.83}, "mean_basin_volumes_Å3": {"Sc": 9.9, "Ni": 18.8, "Ir": 24.7}}, "structure": {"cell": {"a": 4.549, "b": 13.641, "c": 3.157}, "sites": [["Sc", "2a", 0, 0, 0], ["Sc", "4i", 0, 0.3347, 0], ["Ni", "2c", 0.5, 0, 0.5], ["Ir", "4j", 0, 0.1659, 0.5]], "relaxed_in": "r²SCAN", "starting_structure": "a calculated one from the Alexandria database"}, "ground_state": {"method": "r²SCAN", "program": "our DFT code", "energy_above_hull_meV_per_atom": 16, "magnetic_order": "none"}, "notes_on_the_results": {"notes": ["The remaining notes are on the crystal's structure and ground state.", "Another structure of this formula, one built by analogy with a form of Sc₃NiPt₂, in space group P-3m1, lies 15 meV per atom below the crystal."]}, "run_times": {"this_property": ["Our DFT code, r²SCAN single point with Bader charges (6 atoms, 864 k-points): 22 s on 4 vCPUs (AMD EPYC)."]}}